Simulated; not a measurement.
{"formula": "Tl2Mn2TiTe6", "space_group": "C2/m", "property": "magnetic ground state among collinear orders", "method": {"name": "r²SCAN+rVV10", "program": "dft", "known_error": "On metals of V to Ni other than oxides and halides in our tests, it told rightly whether a magnet has a net moment or is an antiferromagnet in 82 of 96, made strong magnets' net moments 14% too large on average, and gave moments to 13 of 22 that have no magnetic order. Its competing phases and elements may have used any of our builds. Put on one zero, their energies agreed within 0.13 meV per atom in nine of ten, but about one magnetic run in fifty ended in another state."}, "notes": ["The moments are spins alone, and a site's is that within a sphere whose radius is about 0.4 of its atom's shortest bond.", "A label such as Te1 counts that element's sites, in the structure's order.", "The values with spin–orbit coupling rest on a further run, with no atom moved and the spins started along c. All the others leave it out.", "The polarisation is averaged over about 0.1 eV.", "Moments that are too large can reverse the polarisation's sign, as they do in iron.", "In our tests, without rVV10, r²SCAN made most magnetic metals' net moments too large, a few by over half. A weak moment can be several times too large, and even a large one may not be real."], "caution": "Some of these results are doubtful; see the notes after them.", "values": {"magnetic_order": "ferromagnetic", "kind_of_order_is_decided_in_this_method": true, "net_moment_μB_per_formula_unit": 8.16, "magnetisation_T": 0.29, "site_moments_μB": {"Mn": 4.1, "Ti": 0.4, "Te1": -0.11, "Te2": -0.1}, "spin_polarisation_at_fermi_level_percent": 82, "with_spin_orbit": {"sizes_of_spin_moments_μB": {"Mn": 4.11, "Ti": 0.43}, "net_spin_moment_μB_per_formula_unit": 8.38}, "without_it_on_the_same_k_points": {"sizes_of_spin_moments_μB": {"Mn": 4.1, "Ti": 0.43}, "net_spin_moment_μB_per_formula_unit": 8.25}, "list_of_orders": [{"order": "parallel spins", "energy_meV_per_magnetic_atom": 0}, {"order": "spins opposed in none of the Mn–Mn pairs at 3.96 Å and half at 8.19 Å", "energy_meV_per_magnetic_atom": 16.4}, {"order": "spins opposed in all of the Mn–Mn pairs at 3.96 Å and all at 8.19 Å (0.1 μB on Ti)", "energy_meV_per_magnetic_atom": 32}, {"order": "spins opposed in none of the Mn–Mn pairs at 3.96 Å and all at 8.19 Å", "energy_meV_per_magnetic_atom": 36}]}, "structure": {"cell": {"a": 6.995, "b": 12.016, "c": 8.19, "beta": 106.33}, "sites": [["Tl", "4g", 0, 0.1623, 0], ["Mn", "4h", 0, 0.3275, 0.5], ["Ti", "2c", 0, 0, 0.5], ["Te", "4i", 0.2713, 0, 0.3058], ["Te", "8j", 0.2344, 0.1632, 0.7017]], "relaxed_in": "r²SCAN+rVV10", "starting_structure": "a calculated one from the Alexandria database"}, "ground_state": {"method": "r²SCAN+rVV10", "program": "dft", "energy_above_hull_meV_per_atom": 47}, "notes_on_the_results": {"notes": ["By their coarse meshes of k-points, the list's energies can be several meV off.", "This is the lowest state found from 17 collinear starts. The list's distances and energies, per Mn or Ti atom, are from rougher runs with fewer k-points, on the structure relaxed from parallel spins. With the two compared states relaxed and with the full k-points, the best other state of short period (spins opposed in all of the pairs at 3.96 Å and all at 8.19 Å) lies 30 meV per Mn or Ti atom higher. An order that turns over less often, as with two layers up and two down, or unevenly, as with one spin in four, lies closer to parallel spins, at +13.1 meV per Mn or Ti atom with the full k-points, but isn't counted as the best other state. The list leaves out further states, from +46 up."]}}